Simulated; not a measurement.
{"formula": "PaMo4O12", "space_group": "I4/mmm", "property": "band gap", "method": {"name": "HSE06, without phonons or spin–orbit coupling", "program": "dft", "known_error": "In our tests HSE06 left no gap in two magnets that are measured to have one of about 1 eV or more."}, "notes": ["The calculation keeps the crystal's symmetry, so it could miss a gap that needs orbitals or charges to order, or atoms to pair.", "Spin–orbit coupling, which is left out, can open a gap in a partly filled 4d or 5d shell.", "An atomic sphere holds only a third to three quarters of a 4d or 5d ion's spin.", "The remaining notes are on the crystal's structure and ground state.", "Few compounds of Pa have been made, so a missing competing phase is likelier than usual.", "r²SCAN+U can choose the wrong magnetic order, or give one to a crystal that really has none."], "caution": "Some of these results are doubtful; see the notes after them.", "structure": {"cell": {"a": 7.816, "c": 7.384}, "sites": [["Pa", "2a", 0, 0, 0], ["Mo", "8f", 0.25, 0.25, 0.25], ["O", "8h", 0.2915, 0.2915, 0], ["O", "16n", 0, 0.2343, 0.1884]], "relaxed_in": "r²SCAN+U (U = 2.7 eV on Mo)", "starting_structure": "a calculated one from the Alexandria database"}, "values": {"band_gap_eV": 0.0, "sizes_of_the_largest_moments_within_atomic_spheres_μB": {"Mo": 0.67, "Pa": 0.14}}, "ground_state": {"method": "r²SCAN+U", "program": "dft", "energy_above_hull_meV_per_atom": 120, "band_gap_eV": 0.0, "band_gap_with_spin_orbit_eV": 0.0, "magnetic_order": "ferromagnetic", "kind_of_order_is_decided_in_this_method": false}, "notes_on_the_results": {"notes": ["It isn't counted as a half-metal in HSE06: the minority spin has a gap of 2.84 eV, but the Fermi level lies at or beyond its upper edge.", "HSE06's state is the lower of two that were found with the d or f orbitals filled differently, by 54 meV per atom.", "The remaining notes are on the crystal's structure and ground state.", "The magnetic order is undecided, since the lowest states are too close to rank with confidence.", "The crystal comes out as a metal with its U, which suits insulators: a U favours moments, and an order of charges or orbitals that would open a gap can be missed."]}, "run_times": {"this_property": ["HSE06 single point with band energies, 2 runs (17 atoms, 4×4×4 k-mesh, bands at 5 k-points, spin-polarised): 4.0 to 4.7 min each on 16 vCPUs (Intel Xeon).", "PBEsol+U single point, 6 runs (17 atoms, 16 k-points, spin-polarised): 5 s to 1.8 min each on 4 vCPUs, summing to 2.9 min.", "PBEsol+U search for the lowest filling of the orbitals (17 atoms, 16 k-points, spin-polarised, light settings): 3.0 min on 4 vCPUs (Intel Xeon Platinum 8488C).", "Together these used 2.7 vCPU-hours."]}}